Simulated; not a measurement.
{"formula": "Cs3BaMn2Br9", "space_group": "P-3m1", "property": "refractive index and optical absorption", "method": {"name": "r²SCAN+U+rVV10 by independent particles, moved to HSE06's gap, without excitons, local fields, phonons or spin–orbit coupling", "program": "dft", "known_error": "We have no test on magnets, and in our tests on 54 other crystals with direct gaps over 1.2 eV, it missed the refractive index measured below the gap by 3% on average."}, "notes": ["In a magnet one shift for all transitions is crude, and those within an ion's own shell, which colour many such crystals, are missing.", "The onsets share the error of HSE06's gap. We have no test on such salts of divalent manganese, and in our tests on ten ionic halides without moments, to which it gave 4 to 6 eV, HSE06 was 1.1 to 2.6 eV narrower than the measured band gap.", "The remaining notes are on the crystal's structure and ground state.", "In our tests on five chlorides and bromides, the gap in r²SCAN with a U was up to 1.5 eV too narrow.", "r²SCAN+U+rVV10 can choose the wrong magnetic order, or give one to a crystal that really has none."], "values": {"refractive_index_at_long_wavelengths": 1.8, "electronic_permittivity": 3.25, "refractive_index_at_589_nm": 1.84, "birefringence_at_long_wavelengths": 0.006, "birefringence_at_589_nm": 0.007, "abbe_number": 30, "onset_of_direct_absorption_at_1_per_μm_eV": 5.04, "onset_above_band_gap_eV": 0.18, "onset_of_direct_absorption_at_10_per_μm_eV": 5.29, "direct_absorption_at_589_nm_per_μm": 0, "efficiency_of_an_ideal_solar_cell_0.5_μm_thick_by_direct_absorption_percent": 0.0}, "structure": {"cell": {"a": 7.868, "c": 9.99}, "sites": [["Cs", "1a", 0, 0, 0], ["Cs", "2d", "1/3", "2/3", 0.308], ["Ba", "1b", 0, 0, 0.5], ["Mn", "2d", "1/3", "2/3", 0.8499], ["Br", "3e", 0.5, 0, 0], ["Br", "6i", 0.1765, 0.8235, 0.6936]], "relaxed_in": "r²SCAN+U+rVV10 (U = 1.7 eV on Mn)", "starting_structure": "a calculated one from the Alexandria database"}, "ground_state": {"method": "r²SCAN+U+rVV10", "program": "dft", "energy_above_hull_meV_per_atom": 58, "magnetic_order": "antiferromagnetic"}, "notes_on_the_results": {"notes": ["Every transition is moved up by 0.58 eV, which makes the least direct gap 4.91 eV, as in HSE06. The band gap in HSE06 is 4.87 eV, and without phonons nothing is absorbed between the two.", "The transition across r²SCAN+U+rVV10's least direct gap, at Γ, is weak: its Kane energy 2|p|²/m is 0.07 eV, as a mean over polarisations (0.11 across c and 0.00 along c). That is summed over the 2 transitions within about 0.03 eV of the lowest. The first transition at that point whose mean Kane energy is 1 eV or more lies 0.44 eV higher.", "The polarisations' onsets lie close together: their spread, from where one reaches 1 per μm to where all do, is 0.07 eV.", "Up to 12 eV, the mean ε₂, smoothed by 0.1 eV, has peaks of 3.6 at 5.8 eV and 5.2 at 7.5 eV."]}, "run_times": {"this_property": ["HSE06 single point with band energies (15 atoms, 18 k-points, bands at 5 k-points, spin-polarised): 1.8 min on 16 vCPUs (Intel Xeon).", "r²SCAN+U+rVV10 single point with independent-particle optics (15 atoms, 100 k-points, 171 bands, k·p interpolation between the k-points, spin-polarised): 1.7 min on 16 vCPUs (Intel Xeon).", "r²SCAN+U+rVV10 single point with independent-particle optics (15 atoms, 100 k-points, 1 k-point for the optics, 58 empty bands, spin-polarised): 2.0 min on 16 vCPUs (Intel Xeon).", "Together these used 87 vCPU-minutes."]}}